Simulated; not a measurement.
{"formula": "Hg4TeS3", "space_group": "Pmn2_1", "property": "Seebeck coefficient against doping and temperature", "of": {"carriers": "holes"}, "method": {"name": "Boltzmann equation at a constant relaxation time, on r²SCAN's bands with spin–orbit coupling and without rVV10", "program": "The DFT code and BoltzTraP2 26.3.1", "known_error": "In our tests on six undoped semimetals at 300 K, it had the wrong sign in four, and missed the measured coefficients by 9 to 177 μV/K. In later tests with the DFT code on ScAs and WSi₂, whose bands overlap by over 1 eV, it had the right signs, and missed their small coefficients by up to 7 μV/K. In our tests on 18 doped crystals with gaps under 1 eV in r²SCAN, it missed 76 measured coefficients by 24 μV/K in the median, and nine in ten by under 100. Our checks add no k-points between the lines that a note describes, so a value can occasionally be off by several times what they show, above all where many bands cross near an edge, as in a supercell."}, "notes": ["The undoped values hang on the gap, and the coefficient above all on the assumption that electrons and holes have the same relaxation time.", "Each mass is that of one parabolic band with as many holes and the same conductivity or Seebeck coefficient. Those are of the holes alone, and count the undoped crystal's own among them.", "The values without an axis are for grains of all orientations side by side.", "While one sign of carrier conducts, the coefficient depends on how the relaxation time changes with energy, and not on its length. The second set of values has scattering in proportion to the density of states, which in doped crystals missed measurements by more, nearly always falling short, and sometimes had the wrong sign.", "The highest power factor is sought among the dopings of 10¹⁷ to 10²¹ per cm³ that give the coefficient the carriers' own sign, and leave the Fermi level within 0.5 eV of the gap.", "Doping only moves the Fermi level in the static crystal's bands, which is crude at 10²¹ per cm³. Phonon drag and polarons are left out, and whether the crystal can be so doped or so heated isn't calculated."], "caution": "Some of these results are doubtful; see the notes after them.", "structure": {"cell": {"a": 8.534, "b": 7.395, "c": 7.014}, "sites": [["Hg", "2a", 0, 0.1493, 0], ["Hg", "2a", 0, 0.8071, 0.4663], ["Hg", "4b", 0.2368, 0.656, 0.9555], ["Te", "2a", 0, 0.1641, 0.5985], ["S", "2a", 0, 0.8191, 0.0993], ["S", "4b", 0.2459, 0.3345, 0.0929]], "relaxed_in": "r²SCAN+rVV10", "starting_structure": "a calculated one from the Alexandria database"}, "values": {"net_doping_per_cm3": [1e+18, 1e+19, 1e+20, 1e+21], "seebeck_coefficient_microvolt_per_K": {"300 K": [null, null, 133, 51], "600 K": [null, -16, 189, 93], "900 K": [-65, -42, 163, 124]}, "seebeck_coefficient_with_scattering_by_density_of_states_microvolt_per_K": {"300 K": [null, null, null, 26], "600 K": [null, null, -171, null], "900 K": [null, null, null, null]}, "seebeck_coefficient_by_axis_microvolt_per_K": {"a": {"300 K": [null, null, 119, 48], "600 K": [null, null, 178, 87], "900 K": [-52, null, 162, 117]}, "b": {"300 K": [null, null, 143, 51], "600 K": [-71, -25, 195, 92], "900 K": [-67, -45, 161, 122]}, "c": {"300 K": [null, null, 146, 55], "600 K": [-80, -30, 200, 100], "900 K": [-77, -55, 165, 133]}}, "conductivity_over_relaxation_time_1e18_per_ohm_m_s": {"300 K": [null, null, 2.6, 24], "600 K": [1.8, 1.5, 2.8, 23], "900 K": [3.2, 2.9, 3.3, 22]}, "conductivity_over_relaxation_time_by_axis_1e18_per_ohm_m_s": {"a": {"300 K": [null, null, 3.5, 26], "600 K": [2.0, null, 3.5, 26], "900 K": [3.4, 3.1, 3.8, 24]}, "b": {"300 K": [0.58, null, 2.3, 23], "600 K": [1.7, 1.4, 2.5, 22], "900 K": [3.1, 2.8, 3.1, 21]}, "c": {"300 K": [0.48, 0.4, 2.1, 22], "600 K": [1.6, 1.3, 2.4, 22], "900 K": [3.1, 2.8, 3.0, 21]}}, "undoped_seebeck_coefficient_microvolt_per_K": {"300 K": null, "600 K": -71, "900 K": -67}, "undoped_seebeck_coefficient_with_scattering_by_density_of_states_microvolt_per_K": {"300 K": null, "600 K": null, "900 K": null}, "undoped_seebeck_coefficient_by_axis_microvolt_per_K": {"a": {"300 K": null, "600 K": null, "900 K": -54}, "b": {"300 K": null, "600 K": -75, "900 K": -69}, "c": {"300 K": null, "600 K": -84, "900 K": -79}}, "undoped_conductivity_over_relaxation_time_1e18_per_ohm_m_s": {"300 K": null, "600 K": 1.8, "900 K": 3.2}, "undoped_conductivity_over_relaxation_time_by_axis_1e18_per_ohm_m_s": {"a": {"300 K": null, "600 K": 2.0, "900 K": 3.4}, "b": {"300 K": 0.66, "600 K": 1.8, "900 K": 3.2}, "c": {"300 K": 0.56, "600 K": 1.7, "900 K": 3.2}}, "undoped_carriers_of_each_sign_per_cm3": {"300 K": 1.6e+18, "600 K": 5.6e+18, "900 K": 1.3e+19}, "fermi_level_below_the_valence_band_top_eV": {"300 K": [-0.06, -0.01, 0.07, 0.26], "600 K": [-0.13, -0.09, 0.03, 0.25], "900 K": [-0.2, -0.17, -0.03, 0.23]}, "conductivity_mass_in_electron_masses": {"300 K": [null, null, 1.1, 1.2], "600 K": [1.1, 1.1, 1.1, 1.2], "900 K": [1.1, 1.1, 1.2, 1.3]}, "seebeck_mass_in_electron_masses": {"300 K": [null, null, 1.1, 1.7], "600 K": [null, 1.2, 1.3, 1.6], "900 K": [1.4, 1.4, 1.5, 1.6]}, "highest_power_factor_over_relaxation_time_1e10_W_per_m_K2_s": {"300 K": null, "600 K": null, "900 K": 34}, "doping_at_that_power_factor_per_cm3": {"300 K": null, "600 K": null, "900 K": 9e+20}, "seebeck_coefficient_at_that_power_factor_microvolt_per_K": {"300 K": null, "600 K": null, "900 K": 133}, "with_a_coefficient_of_at_least_100_microvolt_per_K": {"highest_power_factor_over_relaxation_time_1e10_W_per_m_K2_s": {"300 K": null}, "doping_at_that_power_factor_per_cm3": {"300 K": null}, "seebeck_coefficient_at_that_power_factor_microvolt_per_K": {"300 K": null}}, "gap_of_these_bands_eV": 0.01}, "ground_state": {"method": "r²SCAN+rVV10", "program": "dft", "energy_above_hull_meV_per_atom": 46, "magnetic_order": "none"}, "notes_on_the_results": {"notes": ["The undoped crystal's own electrons and holes change the coefficient by 10 μV/K or more up to 10¹⁹ per cm³ at 300 K, up to 10²⁰ at 600 K and up to 10²⁰ at 900 K, and the second set's often at heavier doping and lower temperature too. Those values, of which some even have their sign reversed, hang on the gap, and on giving electrons and holes the same relaxation time. r²SCAN usually makes a gap too narrow.", "The bands have next to no gap or overlap, against a gap or overlap of under 0.05 eV without spin–orbit coupling. A narrow gap or an overlap can change much with the method, and these results with it.", "Within 0.3 eV of their top, the valence bands have maxima at a point near k = (0, 0, 0.05) (2 valleys, in one spin–orbit branch), at a point near k = (0, 0, 0.05) (one valley, in one spin–orbit branch) and at a point near k = (0, 0, 0.05) (2 valleys, 0.12 eV lower). Here k is in the reciprocal axes of the conventional cell. Valleys with a barrier of under 15 meV between them count as one. Where the coupling parts the spins, a valley that is named for a point may lie beside it. Where two bands cross, the interpolation can make the crossing look like a valley.", "The sums count the calculated bands' states within 1.2 eV of the band edges, with BoltzTraP2's limit on the Fermi function's argument (fd._FD_XMAX) set to 60. For the second set, our script finds the mean squared velocity at each energy in bins of 0.005 meV, on up to eight randomly shifted k-meshes.", "BoltzTraP2 interpolated the bands from 505 k-points that symmetry leaves distinct, and misses further points near the edges by about 3 meV. The crystal's lattice planes lie up to 8.5 Å apart, so each k-point near a band edge was put on a line of 12 across the zone, at right angles to those planes. As a check, the sums were repeated with lines of half as many, and with a Fourier series that is smoother from one line to the next, and on a coarser mesh of the interpolated bands, each time with other random shifts. That changes the given tables of Seebeck coefficients and conductivities by 5% or less, with a coefficient's size taken as at least 86 μV/K and at most 500. Any that it changes by over 5%, or doesn't give, is null, as is an axis's coefficient wherever its conductivity is. So is any mass or power factor that rests on one, or itself changes by over 10%, or whose best doping isn't settled.", "If the real crystal has a gap, even HSE06 may leave it too narrow or closed, since the structure was relaxed without one, which can move the bonds that set it.", "The remaining notes are on the crystal's structure and ground state.", "The ground state's bands, in r²SCAN+rVV10, touch or overlap only slightly, and that functional can close a real gap."]}, "run_times": {"this_property": ["r²SCAN single point (16 atoms, 24 k-points): 18 s on 4 vCPUs (AMD EPYC).", "r²SCAN single point (16 atoms, 200 k-points): 20 s on 16 vCPUs (AMD EPYC).", "r²SCAN single point with band energies, 3 runs (16 atoms, 120 k-points): from 17 s (bands at 7 k-points) to 42 s (bands at 126 k-points) on 16 vCPUs (AMD EPYC), summing to 78 s.", "r²SCAN+SOC single point with band energies, 4 runs (16 atoms, 120 k-points): from 62 s (bands at 26 k-points) to 1.8 min (bands at 67 k-points) on 16 vCPUs (AMD EPYC), summing to 5.5 min.", "r²SCAN+SOC single point with band energies, 3 runs (16 atoms, 120 k-points): from 3.9 min (bands at 128 k-points) to 15 min (bands at 127 k-points) on 16 vCPUs (Intel Xeon), summing to 24 min.", "BoltzTraP2, band interpolation and Boltzmann transport, 4 runs (16 atoms, 14 bands): from 11 s to 34 s (both of those: 505 irreducible k-points) on 4 vCPUs (Intel Xeon), summing to 79 s.", "BoltzTraP2, band interpolation and search for valleys (16 atoms, 14 bands, 128 irreducible k-points): 5 s on 4 vCPUs (AMD EPYC).", "Together these used 8.4 vCPU-hours."]}}